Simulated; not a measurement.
{"formula": "La2FeN2", "space_group": "I4/mmm", "property": "magnetocrystalline anisotropy and orbital moments", "method": {"name": "r²SCAN with spin–orbit coupling, in the projected form, by second variation, summed by tetrahedra", "program": "dft", "known_error": "On 20 ferromagnetic metals in our tests, given their measured structures and orders, it had the measured easy direction for 16 and the anisotropy constant within a factor of two for 10, but another order can reverse its sign. r²SCAN has no unique form for spins that can tilt. On 60 random magnets with small cells, in the DFT code but with smearing, older PAW data and coarser k-meshes, the spin–orbit part in its multicollinear form, which we trust less, differed from the projected form's by a median of 21%, and had the other sign for 6. In the projected form, second variation came within 10% of self-consistent runs for 56 of the 58 of those that had both."}, "notes": ["These values belong to the calculated collinear order, which may well not be the real one, and another order would have others.", "The anisotropy is for 0 K, and includes the dipolar energy. We haven't tested the orbital moments against measurements.", "The remaining notes are on the crystal's structure and ground state.", "r²SCAN can give a metal moments that are too large, or that the real one lacks, and can choose the wrong order.", "r²SCAN puts the magnetic metals Cr, Fe and Co too low in energy beside many of their compounds, so this crystal's energy above the hull may be too high."], "caution": "The crystal's structure or ground state is in some doubt; see the notes after the results.", "structure": {"cell": {"a": 3.795, "c": 12.226}, "sites": [["La", "4e", 0, 0, 0.3547], ["Fe", "2a", 0, 0, 0], ["N", "4e", 0, 0, 0.153]], "relaxed_in": "r²SCAN", "starting_structure": "a calculated one from the Alexandria database"}, "values": {"anisotropy_constant_MJ_per_m3": 0.13, "anisotropy_energy_meV_per_magnetic_atom": 0.071, "easy_axis": "c", "direction_is_clear_of_the_k_point_error": true, "orbital_moments_μB": {"spins along c": {"La": -0.004, "Fe": 0.061}, "spins along a": {"La": -0.007, "Fe": 0.039}}}, "ground_state": {"method": "r²SCAN", "program": "dft", "energy_above_hull_meV_per_atom": 26, "magnetic_order": "antiferromagnetic", "kind_of_order_is_decided_in_this_method": false}, "notes_on_the_results": {"notes": ["In the calculated order, spins are parallel out to 5.37 Å, and opposed in all of the Fe–Fe pairs at 6.68 Å and in none at 7.59 Å. The real crystal's pattern can be another.", "Spin–orbit coupling is added to the collinear state by second variation. In r²SCAN the spin moments within atomic spheres are La ±0.04, Fe ±2.37, N ±0.03 μB.", "The easy axis is c. Spins at right angles to it, along a, cost 0.071 meV per magnetic atom more, so K = 0.130 MJ/m³, to within about 0.004 from the k-points and how they are summed.", "In meV per magnetic atom, the energy along a less that along c is made of +0.094 from spin–orbit coupling in second variation with smearing, −0.002 from removing the smearing and −0.021 from the dipolar fields between the atoms (without a sample's shape). Half the change in each element's spin–orbit energy is La −0.057, Fe +0.160, N −0.012. That splits what two elements cause together equally between them, and would add up to the first part if second order were exact.", "Orbital moments are means over a site's atoms, projected on orthogonalised (Löwdin) atomic orbitals, in second variation, and positive where parallel to the atom's spin.", "The dipolar part is summed over the spin density of the run without spin–orbit coupling. It leaves out each atom's field on itself, taking an atom to be all the points that lie nearest to it. With touching spheres as the atoms, it would be −0.024 meV per magnetic atom, in place of −0.021.", "In its projected form, r²SCAN sees the spin density only along the direction that is being tested, so a tilt of the spins away from that direction has no exchange field.", "The finest k-mesh has 1,600 points. The directions' energies are summed on it by tetrahedra, which have no smearing but converge more slowly with the k-mesh. The density, the spin and orbital moments and the elements' shares have a Gaussian smearing of 0.1 eV. The PAW data and the cutoff, of 561 eV, are the defaults of the DFT code.", "The remaining notes are on the crystal's structure and ground state.", "The magnetic order is undecided, since the lowest states are too close to rank with confidence."]}, "run_times": {"this_property": ["r²SCAN single point (10 atoms, 200 k-points, spin-polarised): 37 s on 4 vCPUs (Intel Xeon).", "NumPy and SciPy, dipolar sum over the spin density: 8 s on 4 vCPUs (Intel Xeon).", "r²SCAN single point with force-theorem magnetic anisotropy, continued from the converged state (10 atoms, 200 k-points, 1,600-point k-mesh for the non-self-consistent bands, spin-polarised): 6.4 min on 4 vCPUs (Intel Xeon).", "Together these used 29 vCPU-minutes."]}}